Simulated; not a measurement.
{"formula": "Ca2Pd4Bi3", "space_group": "Cmce", "property": "electric field gradients and quadrupole couplings", "method": {"name": "r²SCAN", "program": "our DFT code", "known_error": "In our tests on 74 crystals, 83 quadrupole couplings of various elements lay typically 10% from the measured ones, and within 25% four times in five, though small ones can be far off."}, "notes": ["The gradients are for atoms at rest. Vzz is the tensor's principal value of largest size. A coupling is the size of eQVzz/h, for the isotope's tabulated quadrupole moment Q (Stone, IAEA, INDC(NDS)-0833, 2021, and for Bi arXiv:2503.19488). A site's number counts its element's sites in the structure's order. The gradients are calculated with harder PAW data than usual, which can change the gradients at elements other than Bi by about a tenth.", "Spin–orbit coupling is left out, which can move the gradients at and beside Bi. In our tests it moved some heavy elements' by next to nothing, and Bi's in Bi₂Se₃ by over half."], "caution": "Some of these results are doubtful; see the notes after them.", "values": {"sites": {"Ca": {"Vzz_1e21_V_per_m2": 1.78, "asymmetry": 0.68, "isotope": "43Ca", "quadrupole_coupling_size_MHz": 1.76, "highest_NQR_line_MHz": 0.359}, "Pd1": {"Vzz_1e21_V_per_m2": 11.1, "asymmetry": 0.17, "isotope": "105Pd", "quadrupole_coupling_size_MHz": 178, "highest_NQR_line_MHz": 53.0}, "Pd2": {"Vzz_1e21_V_per_m2": -1.7, "asymmetry": 0.47, "isotope": "105Pd", "quadrupole_coupling_size_MHz": 27.1, "highest_NQR_line_MHz": 7.81}, "Bi1": {"Vzz_1e21_V_per_m2": -7.87, "asymmetry": 0.66, "Vzz_axis": "towards a neighbouring Pd", "isotope": "209Bi", "quadrupole_coupling_size_MHz": 80.3, "highest_NQR_line_MHz": 12.9}, "Bi2": {"Vzz_1e21_V_per_m2": -34.9, "asymmetry": 0.71, "Vzz_axis": "along b (towards a neighbouring Pd)", "isotope": "209Bi", "quadrupole_coupling_size_MHz": 356, "highest_NQR_line_MHz": 56.8}}}, "structure": {"cell": {"a": 6.391, "b": 17.136, "c": 7.444}, "sites": [["Ca", "8f", 0, 0.0986, 0.4093], ["Pd", "8e", 0.25, 0.4244, 0.25], ["Pd", "8f", 0, 0.1627, 0.0136], ["Bi", "4a", 0, 0, 0], ["Bi", "8e", 0.25, 0.2574, 0.25]], "relaxed_in": "r²SCAN", "starting_structure": "a calculated one from the Alexandria database"}, "ground_state": {"method": "r²SCAN", "program": "our DFT code", "energy_above_hull_meV_per_atom": 48, "magnetic_order": "none"}, "notes_on_the_results": {"notes": ["At Bi1, a coarser mesh of k-points changes the gradient by 5%.", "By Löwdin's projections, Bi1's p orbital along the axis of Vzz holds 1.21 electrons, and the two across it 1.23 each on average; Bi2's p orbital along the axis of Vzz holds 1.26 electrons, and the two across it 1.05 each on average. These counts move charge from anions to cations, so they compare only between sites with like neighbours, and to about 0.03 electron. In our tests such counts followed large changes of a gradient, but not always those of about 10%.", "The gradient at Pd1 and Pd2 is what is left of large parts that cancel. In our repeats of gradients over 0.3 × 10²¹ V/m² that passed our other checks, our DFT code's and VASP's sizes differed by over a quarter at 3 of 36 sites of Pd and 12 of 55 of Pt.", "At Ca, Pd1 and Pd2, a coarser mesh of k-points may change the gradient by up to a quarter, or by 0.04 × 10²¹ V/m² where it is small."]}, "run_times": {"this_property": ["Our DFT code, r²SCAN single point with electric field gradients, 2 runs (18 atoms, 800 eV cutoff): 65 s (216 k-points) and 2.9 min (480 k-points) on 16 vCPUs (Intel Xeon).", "Our DFT code, r²SCAN single point (18 atoms, 216 k-points): 41 s on 16 vCPUs (Intel Xeon).", "Together these used 74 vCPU-minutes."]}}